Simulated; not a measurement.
{"formula": "La2AgAlSe5", "space_group": "Cmc2_1", "property": "orbital make-up of the electronic states", "method": {"name": "r²SCAN+rVV10, with Löwdin's projections of the states", "program": "our DFT code", "known_error": "In our tests on 61 crystals, our DFT code and VASP agreed within 0.05 eV on a centre and 1 point on a share nine times in ten, but another choice of orbitals often changes a share by 10 to 60% of itself, and typically moves a centre by 0.1 eV, or by 0.3 for an early metal's d and 0.7 for a metal's p."}, "notes": ["Our DFT code projects the states on free atoms' orbitals, made orthogonal by Löwdin's method, and our own script averages over energy, so counts and shares are approximate.", "A shell's centre is the mean energy of the middle 80% of its filled states, over all its element's atoms, and its marks are the means around their 10% and 90% points. Its count includes its share of the bonds, so a formally empty shell has one too.", "Energies are from the valence-band top, and states are counted down to −12 eV, or −17 for La 5d, Al 3p and Se 4p. A shell may have gaps between its marks, so its centre is a mean and needn't be a level. Weight in a distant band can pull a mark far out, and the centre too.", "The shares of the highest filled and the lowest empty state are means over any states that are degenerate with them. Those within 0.3 eV can differ, since a flatter band nearby can outweigh that state.", "The rest of the states lies in shells that aren't named, such as most elements' outer s, or in no orbital, as between the atoms. Most metals' empty p shells aren't projected on, so their neighbours' counts and shares take in part of that weight.", "The d shell of La is wide enough to take in part of the neighbours' states, so its weight in the filled states can be too high.", "The f shell of La is empty in the free atom, so its count is mixed in from other states, and its weight in the filled states depends much on the projection.", "r²SCAN puts the empty f levels of La too low, so their share of the lowest empty states can be too high.", "These states are calculated without spin–orbit coupling, which would split Se 4p.", "The remaining notes are on the crystal's structure and ground state.", "r²SCAN+rVV10 puts Cu's and Ag's filled d levels too high, so such a compound's gap is typically 0.6 to 1.1 eV too narrow, and can close."], "structure": {"cell": {"a": 4.101, "b": 18.162, "c": 11.917}, "sites": [["Ag", "4a", 0, 0.2234, 0], ["La", "4a", 0, 0.1217, 0.3401], ["La", "4a", 0, 0.1273, 0.7216], ["Al", "4a", 0, 0.43, 0.5721], ["Se", "4a", 0, 0.0417, 0.9683], ["Se", "4a", 0, 0.2925, 0.3493], ["Se", "4a", 0, 0.3146, 0.6664], ["Se", "4a", 0, 0.3669, 0.0266], ["Se", "4a", 0, 0.4967, 0.746]], "relaxed_in": "r²SCAN+rVV10", "starting_structure": "a calculated one from the Alexandria database"}, "values": {"filled_shells": {"Ag 4d": {"electrons_per_atom": 9.9, "centre_eV": -3.11, "lower_mark_eV": -4.0, "upper_mark_eV": -1.2}, "La 5d": {"electrons_per_atom": 1.8, "centre_eV": null, "lower_mark_eV": null, "upper_mark_eV": -0.8}, "La 4f": {"electrons_per_atom": 0.2, "centre_eV": -1.44, "lower_mark_eV": -3.4, "upper_mark_eV": -0.2}, "Al 3p": {"electrons_per_atom": 1.7, "centre_eV": null, "lower_mark_eV": null, "upper_mark_eV": -2.0}, "Se 4p": {"electrons_per_atom": 4.7, "centre_eV": -2.44, "lower_mark_eV": -4.5, "upper_mark_eV": -0.6}}, "shares_within_0.3_eV_of_the_valence_band_top_percent": {"Se 4p": 68, "Ag 4d": 17, "La 5d": 7, "La 4f": 3, "Al 3p": 1, "the rest": 4}, "shares_within_0.3_eV_of_the_conduction_band_bottom_percent": {"La 5d": 64, "La 4f": 10, "Se 4p": 10, "Al 3p": 3, "Ag 4d": 1, "the rest": 11}, "shares_of_the_highest_filled_state_percent": {"Se 4p": 72, "Ag 4d": 15, "La 5d": 4, "La 4f": 4, "Al 3p": 2, "the rest": 4}, "shares_of_the_lowest_empty_state_percent": {"La 5d": 67, "Se 4p": 10, "La 4f": 7, "Al 3p": 4, "Ag 4d": 1, "the rest": 10}}, "ground_state": {"method": "r²SCAN+rVV10", "program": "our DFT code", "energy_above_hull_meV_per_atom": 32, "magnetic_order": "none"}, "notes_on_the_results": {"notes": ["Part of La 5d lies far down, among the s bands, which pull its lower mark down to −11.2 eV, and can pull its centre too, which comes out at −3.30 eV, so neither is given as a value.", "Part of Al 3p lies far down, among the s bands, which pull its lower mark down to −12.9 eV, and can pull its centre too, which comes out at −6.22 eV, so neither is given as a value."]}, "run_times": {"this_property": ["Our DFT code, r²SCAN+rVV10 single point with density of states (18 atoms, 108 k-points, 980-point k-mesh for the density of states): 2.9 min on 16 vCPUs (AMD EPYC)."]}}